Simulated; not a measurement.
{"formula": "C4H14MoN2S4", "space_group": "P-1", "property": "effective masses", "method": {"name": "r²SCAN+rVV10 without spin–orbit coupling or phonons, as the bare bands' conductivity masses, averaged over each edge's carriers at 300 K", "program": "The DFT code and BoltzTraP2 26.3.1"}, "notes": ["A carrier's mass is the harmonic mean over directions.", "The distance to the next band is the least at one k-point, among the states within 0.1 eV of the edge.", "Coordinates of k are in the reciprocal axes of the conventional cell.", "The remaining notes are on the crystal's structure and ground state.", "In a crystal of molecules, the gap in r²SCAN+rVV10 was typically 35 to 45% narrower than by G₀W₀ in our tests."], "caution": "Some of these results are doubtful; see the notes after them.", "values": {"electron_mass_mₑ": 6.5, "electron_masses_by_direction_mₑ": {"at 15° from [10−1]": 3.7, "at 6° from [101]": 6.0, "normal to the ac plane": 43}, "electron_density_of_states_mass_mₑ": 8.6, "effective_density_of_conduction_states_at_300_K_per_cm3": 6.4e+20, "conduction_bottom_at": "zone-boundary point k = (0.5, 0.5, 0.5)", "distance_to_the_next_conduction_band_eV": 0.0, "hole_mass_mₑ": 6.0, "hole_masses_by_direction_mₑ": {"at 5° from [10−1]": 2.8, "at 17° from [101]": 8.9, "at 5° from the normal to the ac plane": 28}, "hole_density_of_states_mass_mₑ": 5.6, "effective_density_of_valence_states_at_300_K_per_cm3": 3.3e+20, "valence_top_at": "zone-boundary point k = (0, 0.5, 0)", "distance_to_the_next_valence_band_eV": 0.02}, "structure": {"cell": {"a": 7.127, "b": 8.16, "c": 10.324, "alpha": 78.94, "beta": 81.97, "gamma": 83.27}, "sites": [["N", "2i", 0.221, 0.2186, 0.073], ["N", "2i", 0.2335, 0.758, 0.4495], ["H", "2i", 0.0932, 0.1983, 0.1329], ["H", "2i", 0.0959, 0.8098, 0.4387], ["H", "2i", 0.1674, 0.5114, 0.5226], ["H", "2i", 0.1719, 0.4772, 0.0723], ["H", "2i", 0.1961, 0.5706, 0.3469], ["H", "2i", 0.1968, 0.2161, 0.9774], ["H", "2i", 0.2585, 0.7743, 0.5423], ["H", "2i", 0.3201, 0.3631, 0.1899], ["H", "2i", 0.3199, 0.1189, 0.1003], ["H", "2i", 0.3246, 0.825, 0.3769], ["H", "2i", 0.4251, 0.6846, 0.9963], ["H", "2i", 0.4524, 0.4158, 0.6451], ["H", "2i", 0.4282, 0.4345, 0.8883], ["H", "2i", 0.469, 0.3826, 0.4068], ["Mo", "2i", 0.2231, 0.032, 0.7315], ["C", "2i", 0.2546, 0.5776, 0.4377], ["C", "2i", 0.289, 0.3789, 0.0873], ["C", "2i", 0.461, 0.5066, 0.4339], ["C", "2i", 0.4638, 0.4198, 0.99], ["S", "2i", 0.025, 0.8451, 0.1652], ["S", "2i", 0.1998, 0.7593, 0.767], ["S", "2i", 0.2356, 0.129, 0.5187], ["S", "2i", 0.4789, 0.0833, 0.808]], "relaxed_in": "r²SCAN+rVV10", "starting_structure": "a measured one from the Crystallography Open Database"}, "ground_state": {"method": "r²SCAN+rVV10", "program": "dft", "energy_above_hull_meV_per_atom": 60, "magnetic_order": "none"}, "notes_on_the_results": {"notes": ["HSE06 puts the conduction bottom at Γ, so the electrons' masses may differ from these."], "on_the_method": {"known_error": "We have no test on crystals of molecules or on bands as narrow as its electrons' and holes', whose masses depend strongly on the functional, and whose real carriers often hop as small polarons."}}, "run_times": {"this_property": ["r²SCAN+rVV10 single point with band energies, 5 runs (50 atoms, 18 k-points): from 12 s (bands at 46 k-points) to 48 s (bands at 320 k-points) on 16 vCPUs (AMD EPYC), summing to 2.8 min.", "BoltzTraP2, band interpolation and Boltzmann transport (50 atoms, 10 bands, 575 irreducible k-points): 5 s on 4 vCPUs (Intel Xeon).", "Together these used 44 vCPU-minutes."]}}